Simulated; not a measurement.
{"formula": "Th3Si2", "space_group": "P4/mbm", "property": "relaxed structure and ground state", "method": {"name": "vdW-DF-cx", "program": "VASP 6.6.1", "in_general": "The crystal is relaxed with density functional theory in VASP, a plane-wave PAW code, using vdW-DF-cx, a nonlocal van der Waals functional, with spin. DFT starts from a learned potential's guess (PET-MAD or PET-OMat) where that lies near the starting structure, and from the starting structure too where the guess goes far. A few collinear magnetic orders are tried wherever a moment survives, and the relaxation keeps the starting symmetry unless such an order lowers it. All this is at 0 K, for perfectly ordered crystals, without zero-point energy, spin–orbit coupling or a Hubbard U. VASP gives the energies, forces and stresses, and our own optimiser moves the atoms and the cell, with the stress corrected for the finite cutoff."}, "notes": ["Thorium has no stable isotope, so this crystal is radioactive."], "values": {"volume_Å3_per_atom": 25.0, "density_g_per_cm3": 10.0, "formation_energy_eV_per_atom": -0.683, "band_gap_eV": 0.0, "magnetic_order": "none"}, "structure": {"cell": {"a": 7.791, "c": 4.117}, "sites": [["Th", "2a", 0, 0, 0], ["Th", "4h", 0.1809, 0.6809, 0.5], ["Si", "4g", 0.3868, 0.8868, 0]], "relaxed_in": "vdW-DF-cx", "starting_structure": "a calculated one from the Materials Project", "before_relaxation": {"space_group": "P4/mbm", "cell": {"a": 7.867, "c": 4.156}, "sites": [["Th", "2a", 0, 0, 0], ["Th", "4h", 0.1811, 0.6811, 0.5], ["Si", "4g", 0.3875, 0.8875, 0]]}}, "notes_on_the_results": {"notes": ["Relaxed Th₃Si₂: space group P4/mbm, 10 atoms in the primitive cell, 25.00 Å³ per atom, 10.00 g/cm³", "Neighbours: Th1 has 4 Si at 3.14 Å and 8 Th at 3.52 Å. Th2 has 6 Si (2 at 3.06 and 4 at 3.13 Å) and 11 Th (4 at 3.52 and 7 at 3.99 to 4.12 Å). Si has 1 Si at 2.50 Å and 8 Th (2 at 3.06, 4 at 3.13 and 2 at 3.14 Å).", "Formation energy: −0.683 eV per atom, from fcc Th (space group Fm-3m) and Si (space group Fd-3m).", "Magnetism: no moments. No lower state came from starting with parallel spins.", "Band gap (vdW-DF-cx): none, so it is a metal. The density of states at the Fermi level, averaged over about 0.1 eV, is 0.83 per eV per atom."]}, "run_times": {"this_calculation": ["The learned potential PET-MAD, first guess at the structure, which DFT may not use (10 atoms): 13 s on 4 vCPUs (AMD EPYC).", "VASP, vdW-DF-cx single point, 4 runs (10 atoms): from 49 s (90 k-points, light settings) to 88 s (180 k-points) on 16 vCPUs (Intel Xeon), summing to 4.6 min.", "The learned potential PET-OMat, finite-difference Hessian to precondition DFT's relaxation (10 atoms): 9 s on 4 vCPUs (Intel Xeon).", "VASP, vdW-DF-cx relaxation (10 atoms, 80 k-points, 4 steps): 3.2 min on 16 vCPUs (Intel Xeon).", "VASP, vdW-DF-cx single point with band energies (10 atoms, 180 k-points, bands at 72 k-points): 4.1 min on 16 vCPUs (AMD EPYC).", "Together these used 3.2 vCPU-hours."]}}